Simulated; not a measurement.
{"formula": "Cr3Si", "space_group": "Pm-3n", "property": "surface energy and work function", "of": {"face": "(1 0 0)", "termination": "half a plane of Cr, with Cr2Si at 1.13 Å beneath it as cut"}, "method": {"name": "r²SCAN on a slab", "program": "dft", "known_error": "In our r²SCAN tests on four faces of Fe and Ni, work functions were 0.25 to 1.0 eV too low, and Fe's mean surface energy matched measurement; other magnets' are untested."}, "notes": ["The slab was started in the crystal's magnetic order, and no other was tried at the face.", "The surface stress is rough: in our test on one face of a metal, it went from 0.8 to 1.9 N/m with the mesh and the thickness.", "The moments are sizes, for each element's outermost atoms, however deep those lie. Each is within a sphere whose radius is about 0.4 of its atom's shortest bond, so a change in that bond at the face changes the value by that alone.", "The cut leaves half of one plane on each side, and a face that ends in a whole plane can have very different values.", "The cut breaks 44.3 Cr–Cr (2.25 to 2.77 Å) and 29.5 Cr–Si (2.51 to 2.53 Å) bonds per nm², for the two new faces together.", "The slab is bare and stoichiometric. A learned potential (PET-OMat) chose its cut and starting positions, from which r²SCAN relaxed it. A reconstruction may have been missed, and no other thickness was tried.", "The remaining notes are on the crystal's structure and ground state.", "r²SCAN can give a metal moments that are too large, or that the real one lacks, and can choose the wrong order."], "caution": "The crystal's structure or ground state is in some doubt; see the notes after the results.", "values": {"surface_energy_J_per_m2": 2.37, "work_function_eV": 4.12, "tensile_surface_stress_averaged_over_directions_N_per_m": -1.8, "outer_atoms_move_out_from_slab_middle_A": {"Cr": 0.22}, "moment_within_spheres_of_topmost_atoms_μB": {"Cr": 3.45}, "their_moment_within_spheres_in_the_crystal_μB": {"Cr": 1.01}}, "measured": ["Measured on Cr3Si (phase not stated): work function 3.23 eV (1400 K, thermionic emission)."], "structure": {"cell": {"a": 4.509}, "sites": [["Cr", "6c", 0.25, 0, 0.5], ["Si", "2a", 0, 0, 0]], "relaxed_in": "r²SCAN", "starting_structure": "a measured one from the Crystallography Open Database", "slab": {"atoms": 48, "thickness_A": 13.5, "surface_cell": {"a": 6.36, "b": 6.39, "gamma": 90.0}}}, "ground_state": {"method": "r²SCAN", "program": "dft", "energy_above_hull_meV_per_atom": 0, "magnetic_order": "antiferromagnetic"}, "notes_on_the_results": {"notes": ["Another cut of this face gives 2.37 J/m², as the mean of its two sides.", "The remaining notes are on the crystal's structure and ground state.", "Learned potentials relaxed some other structures of this formula and put them higher, and DFT didn't calculate them, so one may still be lower.", "In its magnetic order, a distortion strains the crystal by up to 0.4%, which is averaged out in the structure that is given."]}, "run_times": {"this_property": ["The learned potential PET-OMat, first guess at the structure, which DFT may not use (8 atoms): 11 s on 4 vCPUs (Intel Xeon).", "The learned potential PET-OMat, screening and relaxations of candidate slabs, 3 runs (at most 96 atoms): from 54 s (1 face) to 2.1 min (8 faces) on 16 vCPUs, summing to 4.1 min.", "r²SCAN relaxation in a fixed cell, 7 runs (spin-polarised, cell with vacuum): from 10 min (24 atoms, 64 k-points, 6 steps) to 97 min (64 atoms, 24 k-points, 6 steps) on 16 vCPUs, summing to 4.7 h.", "r²SCAN single point, 12 runs (spin-polarised): from 4.1 min (8 atoms, 2,160 k-points) to 35 min (64 atoms, 45 k-points, cell with vacuum) on 16 vCPUs, summing to 2.6 h.", "r²SCAN single point (64 atoms, 60 k-points, spin-polarised, cell with vacuum): 20 min on 32 vCPUs (AMD EPYC).", "Together these used 130 vCPU-hours.", "These runs were for 7 cuts of its faces together."]}}